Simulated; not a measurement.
{"formula": "C13H10BrN3O", "space_group": "P-1", "property": "orbital make-up of the electronic states", "method": {"name": "r²SCAN+rVV10, with Löwdin's projections of the states", "program": "our DFT code", "known_error": "In our tests on 61 crystals, our DFT code and VASP agreed within 0.05 eV on a centre and 1 point on a share nine times in ten, but another choice of orbitals often changes a share by 10 to 60% of itself, and typically moves a centre by 0.1 eV, or by 0.3 for an early metal's d and 0.7 for a metal's p."}, "notes": ["Our DFT code projects the states on free atoms' orbitals, made orthogonal by Löwdin's method, and our own script averages over energy, so counts and shares are approximate.", "A shell's centre is the mean energy of the middle 80% of its filled states, over all its element's atoms, and its marks are the means around their 10% and 90% points. Its count includes its share of the bonds, so a formally empty shell has one too.", "Energies are from the valence-band top, and states are counted down to −12 eV. A shell may have gaps between its marks, so its centre is a mean and needn't be a level. Weight in a distant band can pull a mark far out, and the centre too.", "The shares of the highest filled and the lowest empty state are means over any states that are degenerate with them. Those within 0.3 eV can differ, since a flatter band nearby can outweigh that state.", "The rest of the states lies in shells that aren't named, such as most elements' outer s, or in no orbital, as between the atoms.", "These states are calculated without spin–orbit coupling, which would split Br 4p.", "The remaining notes are on the crystal's structure and ground state.", "In a crystal of molecules, the gap in r²SCAN+rVV10 was typically 35 to 45% narrower than by G₀W₀ in our tests."], "caution": "Some of these results are doubtful; see the notes after them.", "values": {"filled_shells": {"C 2p": {"electrons_per_atom": 2.7, "centre_eV": -5.09, "lower_mark_eV": -9.7, "upper_mark_eV": -1.0}, "H 1s": {"electrons_per_atom": 0.7, "centre_eV": -5.98, "lower_mark_eV": -10.0, "upper_mark_eV": -2.9}, "O 2p": {"electrons_per_atom": 4.7, "centre_eV": -3.73, "lower_mark_eV": -7.2, "upper_mark_eV": -1.2}, "N 2p": {"electrons_per_atom": 3.5, "centre_eV": -5.31, "lower_mark_eV": -10.5, "upper_mark_eV": -1.2}, "Br 4p": {"electrons_per_atom": 5.0, "centre_eV": -2.62, "lower_mark_eV": -5.5, "upper_mark_eV": -1.1}}, "shares_within_0.3_eV_of_the_valence_band_top_percent": {"C 2p": 54, "N 2p": 18, "O 2p": 15, "Br 4p": 11, "H 1s": 1, "the rest": 1}, "shares_within_0.3_eV_of_the_conduction_band_bottom_percent": {"C 2p": 66, "N 2p": 24, "O 2p": 4, "the rest": 6}, "shares_of_the_highest_filled_state_percent": {"C 2p": 56, "N 2p": 18, "O 2p": 15, "Br 4p": 10, "the rest": 1}, "shares_of_the_lowest_empty_state_percent": {"C 2p": 66, "N 2p": 25, "O 2p": 3, "the rest": 5}}, "structure": {"cell": {"a": 4.003, "b": 10.297, "c": 14.474, "alpha": 107.14, "beta": 90.78, "gamma": 98.67}, "sites": [["C", "2i", 0.0242, 0.4197, 0.3417], ["C", "2i", 0.0518, 0.7809, 0.6106], ["C", "2i", 0.1046, 0.354, 0.4088], ["C", "2i", 0.1719, 0.3083, 0.0151], ["C", "2i", 0.1989, 0.6471, 0.7386], ["C", "2i", 0.2468, 0.3611, 0.9385], ["C", "2i", 0.2329, 0.1771, 0.01], ["C", "2i", 0.2583, 0.9985, 0.6157], ["C", "2i", 0.2726, 0.84, 0.694], ["C", "2i", 0.3927, 0.2849, 0.858], ["C", "2i", 0.3765, 0.1004, 0.9291], ["C", "2i", 0.3672, 0.9264, 0.2316], ["C", "2i", 0.4622, 0.1548, 0.8535], ["H", "2i", 0.0892, 0.1269, 0.4983], ["H", "2i", 0.0632, 0.3684, 0.0786], ["H", "2i", 0.1975, 0.463, 0.9421], ["H", "2i", 0.1717, 0.1358, 0.0696], ["H", "2i", 0.2623, 0.5932, 0.7888], ["H", "2i", 0.1935, 0.9834, 0.2074], ["H", "2i", 0.2779, 0.4049, 0.4715], ["H", "2i", 0.2257, 0.8581, 0.2676], ["H", "2i", 0.4563, 0.327, 0.7989], ["H", "2i", 0.4259, -0.0019, 0.9243], ["O", "2i", 0.317, 0.1078, 0.5957], ["N", "2i", 0.0468, 0.8799, 0.5646], ["N", "2i", 0.3492, 0.7786, 0.7574], ["N", "2i", 0.3963, 0.973, 0.6953], ["Br", "2i", 0.2323, 0.6043, 0.3593]], "relaxed_in": "r²SCAN+rVV10", "starting_structure": "a measured one from the Crystallography Open Database"}, "ground_state": {"method": "r²SCAN+rVV10", "program": "our DFT code", "energy_above_hull_meV_per_atom": 238, "magnetic_order": "none"}, "notes_on_the_results": {"notes": ["What a shell has below the lowest energy that is counted, as in the 2s bands of N, O and F, is left out, so its count can be short. That limit may run through a band here, so the marks and centres of N 2p may depend on it.", "The remaining notes are on the crystal's structure and ground state.", "Its volume ends 7% smaller than in the measured structure from which it began. The calculation leaves out thermal and zero-point expansion."]}, "run_times": {"this_property": ["Our DFT code, r²SCAN+rVV10 single point with density of states (56 atoms, 63 k-points, 336-point k-mesh for the density of states): 2.0 min on 16 vCPUs (AMD EPYC)."]}}